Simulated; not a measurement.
{"formula": "ScCuGa2", "space_group": "Pnma", "property": "plasma frequency and Fermi velocity", "method": {"name": "r²SCAN", "program": "The DFT code and BoltzTraP2 26.3.1", "known_error": "In our tests on 28 metals, its plasma frequencies missed the measured ones by 13% in the median and were mostly too high, most of all in the magnets Fe and FeSn, at 1.7 and 2.6 times the measured."}, "notes": ["BoltzTraP2 interpolated the bands from 2528 irreducible k-points. The sums over the Fermi surface are at 300 K, without spin–orbit coupling. The plasma frequency is Drude's, unscreened. All electrons are taken to have one mean free path λ, which isn't calculated. Correlations that make electrons heavier are left out."], "values": {"plasma_frequency_eV": 2.57, "rms_fermi_velocity_1e5_m_per_s": 3.18, "resistivity_times_mean_free_path_1e-16_ohm_m2": 27.4, "lowest_plasma_frequency_eV": 2.34, "highest_plasma_frequency_eV": 2.87, "resistivity_times_mean_free_path_along_best_axis_1e-16_ohm_m2": 21.9, "resistivity_times_mean_free_path_along_worst_axis_1e-16_ohm_m2": 36.7}, "structure": {"cell": {"a": 6.38, "b": 4.114, "c": 9.7}, "sites": [["Sc", "4c", 0.2444, 0.25, 0.1665], ["Cu", "4c", 0.4442, 0.25, 0.901], ["Ga", "4c", 0.0612, 0.25, 0.8409], ["Ga", "4c", 0.2691, 0.25, 0.4597]], "relaxed_in": "r²SCAN", "starting_structure": "a calculated one from the Alexandria database"}, "ground_state": {"method": "r²SCAN", "program": "dft", "energy_above_hull_meV_per_atom": 0, "magnetic_order": "none"}, "notes_on_the_results": {"notes": ["The plasma frequency is 2.87 eV along b, 2.49 along a and 2.34 along c, with a root mean square of 2.57. On their own k-mesh, these sums have 0.40 states per eV and atom at the Fermi level.", "The resistivity times λ is 21.9 × 10⁻¹⁶ Ω m² along b, 27.5 along c and 36.7 along a, with a harmonic mean of 27.4."]}, "run_times": {"this_property": ["r²SCAN single point with band energies, 11 runs (16 atoms, 168 k-points): from 14 s (bands at 66 k-points) to 96 s (bands at 843 k-points) on 16 vCPUs, summing to 8.3 min.", "BoltzTraP2, band interpolation and Boltzmann transport, 5 runs (16 atoms, 8 bands): from 4 s (66 irreducible k-points) to 51 s (2,528 irreducible k-points) on 4 vCPUs (AMD EPYC), summing to 75 s.", "Together these used 2.3 vCPU-hours."]}}